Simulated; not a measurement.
{"formula": "Cs2InVBr6", "space_group": "Fm-3m", "property": "magnetocrystalline anisotropy and orbital moments", "method": {"name": "r²SCAN with spin–orbit coupling, in the projected form, by second variation", "program": "dft", "known_error": "Our tests hardly cover such a crystal, and so don't give its error. r²SCAN has no unique form for spins that can tilt. On 60 random magnets with small cells, in the DFT code but with older PAW data and coarser k-meshes, the spin–orbit part in its multicollinear form, which we trust less, differed from the projected form's by a median of 21%, and had the other sign for 6. In the projected form, second variation came within 10% of self-consistent runs for 56 of the 58 of those that had both."}, "notes": ["These values belong to the calculated collinear order, which may well not be the real one, and another order would have others.", "In the calculated order, spins are opposed in half of the V–V pairs at 7.90 Å and in all at 11.17 Å. The real crystal's pattern can be another.", "Spin–orbit coupling is added to the collinear state by second variation. In r²SCAN the spin moments within atomic spheres are V ±1.87 μB. This calculation leaves out the U, so its moments and gap differ from the ground state's. Without spin–orbit coupling, and on a rough k-mesh, the gap is about 0.4 eV.", "The anisotropy is for 0 K, and includes the dipolar energy. We haven't tested the orbital moments against measurements.", "The remaining notes are on the crystal's structure and ground state.", "In our tests on five chlorides and bromides, the gap in r²SCAN with a U was up to 1.5 eV too narrow.", "r²SCAN+U+rVV10 can choose the wrong magnetic order, or give one to a crystal that really has none."], "caution": "Some of these results are doubtful; see the notes after them.", "values": {"anisotropy_constant_MJ_per_m3": 0.092, "anisotropy_energy_meV_per_magnetic_atom": 0.2, "easy_axis": "[−0.02 −0.02 1]", "hard_axis": "[1 −1 0]", "direction_is_clear_of_the_known_error": null, "orbital_moments_μB": {"spins along [−0.02 −0.02 1]": {"V": -0.018, "Br": 0.002}, "spins along [1 1 0.04]": {"V": -0.043, "Br": 0.002}}}, "structure": {"cell": {"a": 11.165}, "sites": [["Cs", "8c", 0.25, 0.25, 0.25], ["In", "4a", 0, 0, 0], ["V", "4b", 0.5, 0.5, 0.5], ["Br", "24e", 0.2709, 0, 0]], "relaxed_in": "r²SCAN+U+rVV10 (U = 1 eV on V)", "starting_structure": "a calculated one from the Alexandria database"}, "ground_state": {"method": "r²SCAN+U+rVV10", "program": "dft", "energy_above_hull_meV_per_atom": 106, "magnetic_order": "antiferromagnetic"}, "notes_on_the_results": {"notes": ["These values may be far off, even in sign, since it is an insulator whose V has 2 of one spin's d orbitals, and none of the other's, over 80% full.", "The easiest direction comes out as [−0.02 −0.02 1]. Spins along [1 1 0.04] cost 0.200 meV per magnetic atom more, and along [1 −1 0], the hardest, 0.398. The barrier between the first two is K = 0.092 MJ/m³. In our tests on insulators semilocal functionals have missed by as much as this K, so which direction is easiest is in some doubt.", "In meV per magnetic atom, the energy along [1 1 0.04] less that along [−0.02 −0.02 1] is made of +0.199 from spin–orbit coupling in second variation and +0.000 from the dipolar fields between the atoms (without a sample's shape). Half the change in each element's spin–orbit energy is Cs −0.004, In −0.006, V −0.024, Br +0.220. That splits what two elements cause together equally between them, and would add up to the first part if second order were exact.", "Orbital moments are means over a site's atoms, projected on orthogonalised (Löwdin) atomic orbitals, in second variation, and positive where parallel to the atom's spin.", "The dipolar part is summed over the spin density of the run without spin–orbit coupling. It leaves out each atom's field on itself, taking an atom to be all the points that lie nearest to it. With touching spheres as the atoms, it would be −0.001 meV per magnetic atom, in place of +0.000.", "In its projected form, r²SCAN sees the spin density only along the direction that is being tested, so a tilt of the spins away from that direction has no exchange field.", "By the DFT code's own check, the state without spin–orbit coupling may be unstable. No lower one was sought, and it could have another anisotropy.", "The finest k-mesh has 192 points, with a smearing of 0.05 eV. The directions are compared by their free energies at that smearing. The PAW data and the cutoff, of 429 eV, are the defaults of the DFT code."]}, "run_times": {"this_property": ["r²SCAN single point (20 atoms, 24 k-points, spin-polarised): 12 s on 8 vCPUs (Intel Xeon).", "NumPy and SciPy, dipolar sum over the spin density: 8 s on 8 vCPUs (Intel Xeon).", "r²SCAN single point with force-theorem magnetic anisotropy, continued from the converged state, 2 runs (20 atoms, 24 k-points, spin-polarised): 42 s and 2.1 min (192-point k-mesh for the non-self-consistent bands) on 8 vCPUs (Intel Xeon).", "Together these used 25 vCPU-minutes."]}}